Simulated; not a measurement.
{"formula": "C14H10CuN4O6S2", "space_group": "P-1", "property": "refractive index and optical absorption", "method": {"name": "r²SCAN+rVV10 by independent particles, moved to HSE06's gap, without excitons, local fields, phonons or spin–orbit coupling", "program": "dft", "known_error": "We have no test on magnets, and in our tests on 54 other crystals with direct gaps over 1.2 eV, it missed the refractive index measured below the gap by 3% on average."}, "notes": ["In a magnet one shift for all transitions is crude, and those within an ion's own shell, which colour many such crystals, are missing. Local fields would lower the index and the absorption most for light polarised perpendicular to its chains.", "The onsets share the error of HSE06's gap. In our tests on nine magnetic oxides of copper, HSE06's gap was always wider than the measured one, by 1.4 eV on average.", "Coordinates of k are in the reciprocal axes of the conventional cell.", "The remaining notes are on the crystal's structure and ground state.", "r²SCAN binds monovalent Cu in oxides too weakly against divalent Cu and the metal, by about 0.1 eV for each Cu atom in our test against measurement. So it makes Cu₂O unstable against CuO and Cu, though the real one is stable.", "Without a U, the gap in r²SCAN+rVV10 of a compound with moments on an open d shell can be several times too narrow.", "r²SCAN+rVV10 can choose the wrong magnetic order, or give one to a crystal that really has none."], "caution": "Some of these results are doubtful; see the notes after them.", "values": {"refractive_index_at_long_wavelengths": 1.79, "electronic_permittivity": 3.22, "refractive_index_at_589_nm": 1.84, "refractive_index_at_589_nm_by_polarisation": {"at 44° from b": 1.51, "at 29° from a": 1.97, "at 47° from b": 1.99}, "birefringence_at_long_wavelengths": 0.448, "birefringence_at_589_nm": 0.489, "abbe_number": 24, "onset_of_direct_absorption_at_1_per_μm_eV": 3.92, "onset_above_band_gap_eV": 0.31, "onset_of_direct_absorption_at_10_per_μm_eV": 4.84, "direct_absorption_at_589_nm_per_μm": 0, "efficiency_of_an_ideal_solar_cell_0.5_μm_thick_by_direct_absorption_percent": 0.2}, "structure": {"cell": {"a": 8.873, "b": 9.07, "c": 11.039, "alpha": 88.98, "beta": 70.5, "gamma": 78.76}, "sites": [["Cu", "2i", 0.0727, 0.2172, 0.0269], ["C", "2i", 0.1332, 0.0294, 0.2209], ["C", "2i", 0.1754, 0.8615, 0.3913], ["C", "2i", 0.1771, 0.6977, 0.0691], ["C", "2i", 0.2156, 0.5081, 0.2349], ["C", "2i", 0.2375, 0.9587, 0.2961], ["C", "2i", 0.2649, 0.7948, 0.469], ["C", "2i", 0.2721, 0.61, 0.1443], ["C", "2i", 0.3153, 0.4279, 0.2998], ["C", "2i", 0.3926, 0.9837, 0.2781], ["C", "2i", 0.4214, 0.8215, 0.4494], ["C", "2i", 0.4319, 0.6302, 0.1194], ["C", "2i", 0.4671, 0.453, 0.8184], ["C", "2i", 0.4843, 0.9147, 0.3532], ["C", "2i", 0.4742, 0.4449, 0.2735], ["O", "2i", 0.006, 0.001, 0.7491], ["O", "2i", 0.0349, 0.6757, 0.085], ["O", "2i", 0.0646, 0.6396, 0.8268], ["O", "2i", 0.1711, 0.0466, 0.8985], ["O", "2i", 0.1927, 0.1153, 0.1334], ["O", "2i", 0.2479, 0.7864, 0.9927], ["N", "2i", 0.0422, 0.6993, 0.5549], ["N", "2i", 0.1827, 0.7061, 0.5599], ["N", "2i", 0.2917, 0.3255, 0.9447], ["N", "2i", 0.3124, 0.4239, 0.8593], ["H", "2i", 0.1165, 0.6755, 0.7421], ["H", "2i", 0.0938, 0.4878, 0.2537], ["H", "2i", 0.1053, 0.0307, 0.8446], ["H", "2i", 0.1448, 0.555, 0.8415], ["H", "2i", 0.1951, 0.9489, 0.9364], ["H", "2i", 0.2653, 0.3496, 0.3698], ["H", "2i", 0.4437, 0.0573, 0.2037], ["H", "2i", 0.3936, 0.0654, 0.666], ["H", "2i", 0.446, 0.6181, 0.6795], ["H", "2i", 0.4914, 0.7689, 0.508], ["S", "2i", 0.0056, 0.1969, 0.5613], ["S", "2i", 0.4601, 0.2569, 0.9843]], "relaxed_in": "r²SCAN+rVV10", "starting_structure": "a measured one from the Crystallography Open Database"}, "ground_state": {"method": "r²SCAN+rVV10", "program": "dft", "energy_above_hull_meV_per_atom": 263, "magnetic_order": "antiferromagnetic"}, "notes_on_the_results": {"notes": ["Every transition is moved up by 1.77 eV, which makes the least direct gap 3.63 eV, as in HSE06. That is also its band gap, to within 0.02 eV.", "The transition across r²SCAN+rVV10's least direct gap, at the zone-boundary point k = (0, 0.5, −0.5), is forbidden or nearly so: its Kane energy 2|p|²/m is under 0.01 eV. The first transition at that point whose mean Kane energy is 1 eV or more lies 1.70 eV higher.", "Some polarisation reaches 1 per μm at 3.90 eV, but from 3.96 to 4.17 eV none does, and only at 4.79 eV do they all. The first polarisation lies at 12° from b and the last at 40° from b, 39° apart. In between, the strongest absorption falls back to 0.00 per μm, at 4.03 eV.", "Up to 11 eV, the mean ε₂, smoothed by 0.1 eV, has peaks of 5.0 at 5.7 eV, 3.6 at 7.1 eV, 2.9 at 7.9 eV and 1.7 at 10.7 eV.", "A weaker band lies below the main absorption, and the onset at 1 per μm may be either's.", "The remaining notes are on the crystal's structure and ground state.", "Its volume ends 7% smaller than in the measured structure from which it began. The calculation leaves out thermal and zero-point expansion."]}, "run_times": {"this_property": ["HSE06 single point with band energies (74 atoms, 12 k-points, bands at 6 k-points, spin-polarised): 1.8 min on 32 vCPUs (AMD EPYC).", "r²SCAN+rVV10 single point with independent-particle optics (74 atoms, 48 k-points, 24-point k-mesh for the optics, 343 bands, k·p interpolation between the k-points, spin-polarised): 3.3 min on 16 vCPUs (AMD EPYC).", "r²SCAN+rVV10 single point with independent-particle optics (74 atoms, 48 k-points, 1 k-point for the optics, 98 empty bands, spin-polarised): 6.1 min on 16 vCPUs (AMD EPYC).", "Together these used 3.5 vCPU-hours."]}}